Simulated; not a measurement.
{"reaction": "ZnH(NMe2) → ZnH + NMe2", "what": "Loss of NMe2 from (dimethylamido)hydridozinc as a radical, in the gas", "ligands": {"NMe2": "dimethylamido"}, "about": "Each species is calculated as one uncharged molecule in vacuum, in its lowest form found, whatever its form in a real solid, liquid or vapour. Molecules are chosen to fill series, and some have never been made.", "series": ["Loss of NMe2 from MH(NMe2) as a radical, in the gas", "Loss of X from ZnHX as a radical, in the gas", "Loss of NMe2 from Zn(NMe2)Z as a radical, in the gas"], "method": {"program": "The DFT code, in Gaussian basis sets, with all electrons and scalar relativity (X2C).", "structures": "Shapes, conformers and spins were searched with the learned potential OrbMol-v2. The lowest few of each spin were then relaxed in PBE0-D3(BJ), which also gave the harmonic vibrations. That used x2c-TZVPPall on C and H, and the energies' basis on other atoms.", "energies": "Single points on those structures, each with a search for lower electronic states, in x2c-TZVPPall (quadruple zeta from K on) with added diffuse functions, and with no counterpoise correction. Open shells are unrestricted, and so is a singlet where that lowers it. Each species has the spin that is lowest in ωB97M-V, which is the main method. ωB97M(2) is a double hybrid.", "CCSD(T)": "On restricted Hartree–Fock orbitals, in x2c-TZVPPall, plus MP2's change on going to x2c-QZVPPall with added diffuse functions. Hf to Hg instead have cc-pwCVTZ-PP and cc-pwCVQZ-PP, with core potentials. The valence is correlated, with any shells just under it, and the rest is frozen. It isn't extrapolated to a complete basis.", "thermal_terms": "An ideal gas at 1 bar, of rigid rotors with PBE0-D3(BJ)'s unscaled harmonic vibrations. The entropy of modes under about 100 cm⁻¹ is damped by Grimme's formula. Only one conformer counts, so entropies and free energies of floppy molecules are rough. All the methods share these terms, and the spin–orbit shift.", "charges_and_bond_orders": "Intrinsic charges and spin populations come from the DFT code's own form of intrinsic atomic orbitals, and bond orders are Wiberg–Mayer indices in similar orbitals.", "spin_orbit_coupling": "Only degenerate radicals' first-order lowering is counted, from their PBE0 orbitals, or for a free atom from the DFT code's built-in PBE atom."}, "check_against_measurements": "This reaction counts as unchecked, as the check had too few cases like it. On 36 measured main-group bond enthalpies (nearly all to H, halogens or alkyls, and none of them to Ga or In), ωB97M-V is off by a mean of 10 kJ/mol (3.1%), and passes the marks that were set beforehand.", "check_of_the_search": "Of 139 random reactions that were searched again, with 2.5 times the effort and other random starts, 0 of 263 species and 2 of 32 saddles came out over 4 kJ/mol lower. The largest fall in a barrier was 41 kJ/mol (13%). The reaction enthalpies moved by a mean of 0.1 kJ/mol (0.04%). That leaves out 1 whose repeat hadn't ended.", "products_less_reactants": {"enthalpy_at_298_K_kJ_per_mol": {"ωB97M-V": 289.9, "PBE0-D3(BJ)": 274.8, "r²SCAN-D4": 270.5, "ωB97M(2)": 301.7, "CCSD(T)": 312.4}, "agreement": "The 5 values agree on its sign. They span 42 kJ/mol, or 14% of ωB97M-V's.", "its_parts_kJ_per_mol": {"ωB97M-V electronic energy": 303.4, "spin–orbit shift": 0.0, "PBE0-D3(BJ) zero-point energy": -18.1, "heating to 298 K": 4.5}, "PBE0-D3(BJ)_entropy_at_298_K_J_per_mol_K": 160, "ωB97M-V_Gibbs_energy_at_1_bar_kJ_per_mol": {"298 K": 242, "500 K": 210, "700 K": 178}, "D3(BJ)_dispersion's_part_of_PBE0's_value_kJ_per_mol": 6.3}, "the_broken_bond_in_PBE0-D3(BJ)": {"ligand": "NMe2", "distances_Å": {"Zn–N": 1.802}, "bond_order": 0.44, "relaxed_force_constant_N_per_m": 354, "ligand's_intrinsic_charge_e": -0.71, "ligand's_Bader_charge_e": -0.55, "electronic_energy_to_part_the_unrelaxed_fragments_kJ_per_mol": 293, "their_relaxation_afterwards_kJ_per_mol": {"the rest": -5, "the ligand": -1}}, "ceilings_on_the_rate": {"method": "A rough ceiling, as no path was searched: the equilibrium constant, times the rate at which the two products would rejoin if every collision of hard spheres 5 Å across did so, and at most kT/h. A barrier to rejoining, a change of spin or the need to line up makes the real rate lower, perhaps by powers of ten. It's the forward rate alone, in the high-pressure limit, so a small molecule at a reactor's pressure can be far slower, and a surface far faster. The rates aren't checked against measurements, and an error of 10 kJ/mol changes one 8-fold at 300 °C. The methods share their entropies, whose error can be tenfold too, and isn't in the spread.", "200 °C": {"log10_of_the_rate_per_s": {"ωB97M-V": -13.8, "PBE0-D3(BJ)": -12.1, "r²SCAN-D4": -11.6, "ωB97M(2)": -15.1, "CCSD(T)": -16.3}, "spread_across_methods_in_powers_of_ten": 4.6, "in_ωB97M-V": {"set_by": "the products' parting", "ΔH_kJ_per_mol": 290, "log10_of_the_prefactor_of_exp(−ΔH/RT)_per_s": 18.2}}, "300 °C": {"log10_of_the_rate_per_s": {"ωB97M-V": -8.3, "PBE0-D3(BJ)": -6.9, "r²SCAN-D4": -6.5, "ωB97M(2)": -9.3, "CCSD(T)": -10.3}, "spread_across_methods_in_powers_of_ten": 3.8, "in_ωB97M-V": {"set_by": "the products' parting", "ΔH_kJ_per_mol": 289, "log10_of_the_prefactor_of_exp(−ΔH/RT)_per_s": 18.1}}, "400 °C": {"log10_of_the_rate_per_s": {"ωB97M-V": -4.4, "PBE0-D3(BJ)": -3.2, "r²SCAN-D4": -2.9, "ωB97M(2)": -5.3, "CCSD(T)": -6.1}, "spread_across_methods_in_powers_of_ten": 3.3, "in_ωB97M-V": {"set_by": "the products' parting", "ΔH_kJ_per_mol": 289, "log10_of_the_prefactor_of_exp(−ΔH/RT)_per_s": 18.0}}}, "species": [{"species": "ZnH(NMe2)", "name": "(dimethylamido)hydridozinc", "formula": "C2H7NZn", "spin": "singlet", "starts_relaxed": {"by the learned potential": 24, "by DFT, until clearly higher": 1}, "in_PBE0-D3(BJ)": {"bonds_to_the_centre": [{"ligand": "H", "count": 1, "distances_Å": {"Zn–H": 1.502}, "bond_order": 0.64, "relaxed_force_constant_N_per_m": 239, "ligand's_intrinsic_charge_e": -0.46}, {"ligand": "NMe2", "count": 1, "distances_Å": {"Zn–N": 1.802}, "bond_order": 0.44, "relaxed_force_constant_N_per_m": 354, "ligand's_intrinsic_charge_e": -0.71}], "angles_degrees": {"H–Zn–N": [180]}, "centre's_charge_e": {"intrinsic": 1.17, "Bader": 0.87}, "dipole_moment_D": 0.22, "highest_filled_level_eV": -5.73, "orbital_gap_eV": 5.27, "zero_point_energy_kJ_per_mol": 230.2, "entropy_at_298_K_J_per_mol_K": 323, "strongest_harmonic_infrared_bands_[cm⁻¹,km/mol]": [[1018, 88], [1239, 71], [2022, 111], [2953, 256], [2975, 133]], "atoms_Å": "Zn 0.000 0.000 0.000; H 0.583 -1.320 0.418; C -1.172 1.873 -1.823; N -0.698 1.585 -0.497; C -0.848 2.706 0.391; H -1.054 1.011 -2.485; H -0.628 2.714 -2.281; H -2.240 2.143 -1.828; H -1.901 3.014 0.488; H -0.289 3.587 0.040; H -0.486 2.471 1.395"}}, {"species": "ZnH", "name": "zinc monohydride", "formula": "HZn", "spin": "doublet", "⟨S²⟩_in_ωB97M-V": 0.756, "starts_relaxed": {"by the learned potential": 8, "by DFT, until clearly higher": 1}, "in_PBE0-D3(BJ)": {"bonds_to_the_centre": [{"ligand": "H", "count": 1, "distances_Å": {"Zn–H": 1.599}, "bond_order": 0.59, "relaxed_force_constant_N_per_m": 145, "ligand's_intrinsic_charge_e": -0.54}], "centre's_charge_e": {"intrinsic": 0.54, "Bader": 0.32}, "centre's_intrinsic_spin_population": 0.54, "dipole_moment_D": 0.49, "highest_filled_level_eV": -5.47, "orbital_gap_eV": 3.16, "zero_point_energy_kJ_per_mol": 9.4, "entropy_at_298_K_J_per_mol_K": 204, "strongest_harmonic_infrared_bands_[cm⁻¹,km/mol]": [[1575, 178]], "atoms_Å": "Zn 0.000 0.000 0.000; H -1.233 0.413 0.929"}}, {"species": "NMe2", "name": "dimethylaminyl radical", "formula": "C2H6N", "smiles": "C[N]C", "spin": "doublet", "⟨S²⟩_in_ωB97M-V": 0.754}], "run_times": ["search over shapes, conformers and spins, with the learned potential OrbMol-v2, 3 runs (2 to 11 atoms): 11 to 30 s each on 4 vCPUs (AMD EPYC, Intel Xeon).", "PBE0-D3(BJ) relaxations and vibrations, in the DFT code, 3 runs (2 to 11 atoms): 15 to 109 s each on 4 vCPUs (AMD EPYC).", "single points in four functionals, with PBE0's charges and bond orders, in the DFT code, 3 runs (2 to 11 atoms): 15 to 97 s each on 4 vCPUs (AMD EPYC).", "CCSD(T) in a triple-zeta basis, and MP2 in a quadruple-zeta one, in the DFT code (11 atoms): 41 s on 16 vCPUs (AMD EPYC).", "CCSD(T) in a triple-zeta basis, and MP2 in a quadruple-zeta one, in the DFT code (2 atoms): 11 s on 4 vCPUs (AMD EPYC).", "CCSD(T) in a triple-zeta basis, and MP2 in a quadruple-zeta one, in the DFT code (9 atoms): 28 s on 8 vCPUs (AMD EPYC).", "PBE0-D3(BJ) single points of the two unrelaxed fragments, in the DFT code (2 atoms): 9 s on 4 vCPUs (AMD EPYC)."]}